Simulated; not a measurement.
{"formula": "MnTiTeO6", "space_group": "P-31c", "property": "orbital make-up of the electronic states", "method": {"name": "r²SCAN+U (U = 1.7 eV on Mn and 1.4 eV on Ti), with Löwdin's projections of the states", "program": "our DFT code", "known_error": "In our tests on eleven compounds of Cr to Ni, VASP's U, which acts on other orbitals than our DFT code's, gave the d states 1 to 9 points more of the valence edge, in one made the lowest empty state another band's, and moved the d states' centre up by up to 0.4 eV and the anion's p down by up to 0.6 in the five where those were compared, while another choice of orbitals often changes a share by 10 to 60% of itself."}, "notes": ["Our DFT code projects the states on free atoms' orbitals, made orthogonal by Löwdin's method, and our own script averages over energy, so counts and shares are approximate.", "A shell's centre is the mean energy of the middle 80% of its filled states, over all its element's atoms, and its marks are the means around their 10% and 90% points. Its count includes its share of the bonds, so a formally empty shell has one too.", "What a shell has below the lowest energy that is counted, as in the 2s bands of N, O and F, is left out, so its count can be short.", "Energies are from the valence-band top, and states are counted down to −12 eV, or −17 for Te 5s. A shell may have gaps between its marks, so its centre is a mean and needn't be a level. Weight in a distant band can pull a mark far out, and the centre too.", "The U lowers the filled states of the shell that it acts on and raises the empty ones, so these figures depend on its size.", "The shares of the highest filled and the lowest empty state are means over any states that are degenerate with them. Those within 0.3 eV can differ, since a flatter band nearby can outweigh that state.", "The rest of the states lies in shells that aren't named, such as most elements' outer s, or in no orbital, as between the atoms. Most metals' empty p shells aren't projected on, so their neighbours' counts and shares take in part of that weight.", "These states are calculated without spin–orbit coupling, which would split Te 5p.", "The remaining notes are on the crystal's structure and ground state.", "In our tests on oxides of divalent Mn or Ni, the gap in r²SCAN with a U was mostly too narrow, by up to 1.8 eV.", "r²SCAN+U can choose the wrong magnetic order, or give one to a crystal that really has none."], "values": {"filled_shells": {"Mn 3d": {"electrons_per_atom": 5.1, "centre_eV": -1.91, "lower_mark_eV": -4.1, "upper_mark_eV": -0.2}, "Ti 3d": {"electrons_per_atom": 1.9, "centre_eV": -3.84, "lower_mark_eV": -6.3, "upper_mark_eV": -1.7}, "Te 5s": {"electrons_per_atom": 0.7, "centre_eV": -9.95, "lower_mark_eV": -10.1, "upper_mark_eV": -8.5}, "Te 5p": {"electrons_per_atom": 1.2, "centre_eV": -6.15, "lower_mark_eV": -6.5, "upper_mark_eV": -4.4}, "O 2p": {"electrons_per_atom": 5.0, "centre_eV": -3.24, "lower_mark_eV": -6.1, "upper_mark_eV": -1.3}}, "shares_within_0.3_eV_of_the_valence_band_top_percent": {"Mn 3d": 54, "O 2p": 39, "Ti 3d": 3, "the rest": 4}, "shares_within_0.3_eV_of_the_conduction_band_bottom_percent": {"Ti 3d": 60, "O 2p": 17, "Te 5s": 14, "the rest": 8}, "shares_of_the_highest_filled_state_percent": {"Mn 3d": 50, "O 2p": 45, "the rest": 4}, "shares_of_the_lowest_empty_state_percent": {"Ti 3d": 63, "Te 5s": 15, "O 2p": 13, "the rest": 9}}, "structure": {"cell": {"a": 5.12, "c": 9.267}, "sites": [["Mn", "2b", 0, 0, 0], ["Ti", "2c", "1/3", "2/3", 0.25], ["Te", "2d", "2/3", "1/3", 0.25], ["O", "12i", 0.0064, 0.3643, 0.6366]], "relaxed_in": "r²SCAN+U (U = 1.7 eV on Mn and 1.4 eV on Ti)", "starting_structure": "a calculated one from the Alexandria database"}, "ground_state": {"method": "r²SCAN+U", "program": "our DFT code", "energy_above_hull_meV_per_atom": 30, "magnetic_order": "antiferromagnetic"}, "run_times": {"this_property": ["Our DFT code, r²SCAN+U single point with density of states (18 atoms, 108 k-points, 1,014-point k-mesh for the density of states, spin-polarised): 50 s on 16 vCPUs (AMD EPYC)."]}}